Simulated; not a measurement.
{"formula": "Sr2PdTiO6", "space_group": "P2_1/c", "property": "electric field gradients and quadrupole couplings", "method": {"name": "r²SCAN", "program": "dft", "known_error": "In our tests on 74 crystals, 83 quadrupole couplings of various elements lay typically 10% from the measured ones, and within 25% four times in five, though small ones can be far off."}, "notes": ["The gradients are for atoms at rest. Vzz is the tensor's principal value of largest size. A coupling is the size of eQVzz/h, for the isotope's tabulated quadrupole moment Q (Stone, IAEA, INDC(NDS)-0833, 2021). A site's number counts its element's sites in the structure's order.", "The remaining notes are on the crystal's structure and ground state.", "In our tests on compounds of Rh, Ir, Pd, Pt or Au with oxygen or a halogen, the gap in r²SCAN was typically 30 to 50% narrower than HSE06's, which may itself be too wide."], "values": {"sites": {"Sr": {"Vzz_1e21_V_per_m2": -2.65, "asymmetry": 0.4, "isotope": "87Sr", "quadrupole_coupling_size_MHz": 19.5, "highest_NQR_line_MHz": 3.21}, "Pd": {"Vzz_1e21_V_per_m2": null}, "Ti": {"Vzz_1e21_V_per_m2": 0.26, "asymmetry": 0.61, "Vzz_axis": "along b", "isotope": "49Ti", "quadrupole_coupling_size_MHz": 1.53, "highest_NQR_line_MHz": 0.315}, "O1": {"Vzz_1e21_V_per_m2": 12.4, "asymmetry": 0.03, "isotope": "17O", "quadrupole_coupling_size_MHz": 7.66, "highest_NQR_line_MHz": 2.3}, "O2": {"Vzz_1e21_V_per_m2": 12.4, "asymmetry": 0.03, "isotope": "17O", "quadrupole_coupling_size_MHz": 7.67, "highest_NQR_line_MHz": 2.3}, "O3": {"Vzz_1e21_V_per_m2": 12.3, "asymmetry": 0.05, "isotope": "17O", "quadrupole_coupling_size_MHz": 7.63, "highest_NQR_line_MHz": 2.29}}}, "structure": {"cell": {"a": 5.558, "b": 5.52, "c": 9.586, "beta": 125.44}, "sites": [["Sr", "4e", 0.248, 0.0088, 0.7497], ["Pd", "2a", 0, 0, 0], ["Ti", "2d", 0.5, 0, 0.5], ["O", "4e", 0.2159, 0.2329, 0.4773], ["O", "4e", 0.2442, 0.7381, 0.477], ["O", "4e", 0.2969, 0.0015, 0.2529]], "relaxed_in": "r²SCAN", "starting_structure": "a guess, made by putting other elements into another crystal's structure, and relaxing or resizing it with learned potentials"}, "ground_state": {"method": "r²SCAN", "program": "dft", "energy_above_hull_meV_per_atom": 4, "magnetic_order": "none"}, "notes_on_the_results": {"notes": ["In 10²¹ V/m², Vzz comes out as +0.16 (asymmetry 0.75) at Pd. That isn't given as a value, since it's what is left of large parts that cancel, on which our codes have disagreed."]}, "run_times": {"this_property": ["r²SCAN single point with electric field gradients (20 atoms, 150 k-points): 6 s on 16 vCPUs (AMD EPYC)."]}}